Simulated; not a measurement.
{"formula": "TiOF", "space_group": "P2/m", "property": "refractive index and optical absorption", "method": {"name": "r²SCAN+U by independent particles, moved to HSE06's gap, without excitons, local fields, phonons or spin–orbit coupling", "program": "dft", "known_error": "We have no test on magnets, and in our tests on 54 other crystals with direct gaps over 1.2 eV, it missed the refractive index measured below the gap by 3% on average."}, "notes": ["In a magnet one shift for all transitions is crude, and those within an ion's own shell, which colour many such crystals, are missing.", "HSE06 can hold up moments and open a false gap in a compound that is really a metal, as many with one d electron or a mixed valence are.", "The onsets share the error of HSE06's gap. In our tests on seven magnetic oxides of Ti or V, HSE06's gap was 0.9 to 2.2 eV wider than the measured one.", "The remaining notes are on the crystal's structure and ground state.", "r²SCAN+U can choose the wrong magnetic order, or give one to a crystal that really has none.", "A U can give moments to a compound with one d electron that really has none, as it does the metal SrVO₃, and VO₂, whose ions really pair.", "With a U, an order of the d orbitals can distort a crystal far more than it really does."], "structure": {"cell": {"a": 2.859, "b": 2.957, "c": 3.948, "beta": 91.86}, "sites": [["Ti", "1a", 0, 0, 0], ["O", "1e", 0.5, 0.5, 0], ["F", "1c", 0, 0, 0.5]], "relaxed_in": "r²SCAN+U (U = 1.4 eV on Ti)", "starting_structure": "a calculated one from the Materials Project"}, "values": {"refractive_index_at_long_wavelengths": 2.39, "electronic_permittivity": 5.7, "refractive_index_at_589_nm": 3.21, "refractive_index_at_589_nm_by_polarisation": {"along c": 2.13, "along a": 3.25, "along b": 3.97}, "birefringence_at_long_wavelengths": 0.762, "birefringence_at_589_nm": 1.841, "abbe_number": null, "onset_of_direct_absorption_at_1_per_μm_eV": 1.71, "onset_above_band_gap_eV": 0.48, "onset_of_direct_absorption_at_10_per_μm_eV": 2.01, "direct_absorption_at_589_nm_per_μm": 14, "efficiency_of_an_ideal_solar_cell_0.5_μm_thick_by_direct_absorption_percent": 18.4}, "ground_state": {"method": "r²SCAN+U", "program": "dft", "energy_above_hull_meV_per_atom": 65, "magnetic_order": "antiferromagnetic"}, "notes_on_the_results": {"notes": ["Every transition is moved up by 0.78 eV, which makes the least direct gap 1.70 eV, as in HSE06. The band gap in HSE06 is 1.23 eV, and without phonons nothing is absorbed between the two.", "The transition across r²SCAN+U's least direct gap is weak: its Kane energy 2|p|²/m is 0.04 eV, as a mean over polarisations. No transition at that point up to 3.0 eV higher has a mean Kane energy of 1 eV.", "Some polarisation reaches 1 per μm at 1.70 eV, and at 1.88 eV all of them do, a spread of 0.18 eV. The first polarisation lies perpendicular to the bc plane and the last at 3° from c, 89° apart.", "Up to 9 eV, the mean ε₂, smoothed by 0.1 eV, has 5 peaks, of which the lowest in energy and the most prominent are 9.1 at 2.3 eV, 5.8 at 3.1 eV, 4.2 at 6.1 eV and 3.9 at 8.4 eV.", "Light of 589 nm lies above the direct gap, so the index there is the real part of a complex one, which we haven't tested and which can change fast with the wavelength. The mean index doesn't rise from 656 nm to 486, where it is 3.12 and 1.66, so it has no Abbe number.", "Sunlight (AM1.5G) offers 38.5 mA/cm² above the band gap of 1.23 eV, of which a film 500 nm thick on a mirror, with no reflection at its front, absorbs 21.7 by direct transitions. With only the radiative loss of a perfect absorber with that gap, a film's efficiency would be 18.4%. With so indirect a gap a real film also absorbs with a phonon's help, as silicon does, and could be far more efficient.", "The remaining notes are on the crystal's structure and ground state.", "The crystal's relaxation began in space group P4/mmm with 3 atoms in the primitive cell, and didn't keep that symmetry.", "The crystal lies 65 meV per atom above another structure of this formula, one from our own calculations in space group Pmn2_1."]}, "run_times": {"this_property": ["HSE06 single point with band energies (6 atoms, 120 k-points, bands at 4 k-points, spin-polarised): 16 s on 16 vCPUs (AMD EPYC).", "r²SCAN+U single point with independent-particle optics (6 atoms, 3,456 k-points, 52 bands, k·p interpolation between the k-points, spin-polarised): 60 s on 16 vCPUs (AMD EPYC).", "r²SCAN+U single point with independent-particle optics (6 atoms, 3,456 k-points, 1 k-point for the optics, 19 empty bands, spin-polarised): 43 s on 16 vCPUs (AMD EPYC).", "Together these used 32 vCPU-minutes."]}}